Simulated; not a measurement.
{"formula": "B6P", "space_group": "R-3m", "property": "an insulator's quasiparticle gap, as photoemission measures it", "method": {"name": "G₀W₀, starting from the crystal as relaxed in r²SCAN", "program": "dft", "settings": {"start": "HSE06"}, "as_run": ["G₀W₀ from HSE06, by the DFT code, on the structure that r²SCAN relaxed in the DFT code, with the screening's full dependence on frequency and without spin–orbit coupling or phonons."], "by_quantity": ["band gap, least direct gap: G₀W₀ from HSE06"], "in_general": "One step of many-body perturbation theory corrects a starting functional's band edges for screened exchange and correlation. Excitons, phonons and spin–orbit coupling, which usually lower absorption edges, are left out. Started from r²SCAN it averaged 0.1 eV above 24 simple solids' measured gaps, and started from HSE06 0.3, scattering by 0.2. From r²SCAN, shallow filled d levels left gaps too narrow, by 1.4 eV in CuCl and 0.5 in ZnO, probably partly because our basis is incomplete. The DFT code calculates the quasiparticle levels. Our own scripts extrapolate them in plane waves and k-points, interpolate the corrections onto the crystal's denser bands, and for heavy atoms may estimate spin–orbit coupling from its effect in r²SCAN."}, "notes": ["G₀W₀ from HSE06, by the DFT code, on the structure that r²SCAN relaxed in the DFT code, with the screening's full dependence on frequency and without spin–orbit coupling or phonons."], "structure": {"cell": {"a": 5.98, "c": 11.829}, "sites": [["B", "18h", 0.1046, 0.8954, 0.3826], ["B", "18h", 0.1555, 0.8445, 0.5284], ["P", "6c", 0, 0, 0.0949]], "relaxed_in": "r²SCAN", "starting_structure": "a calculated one from the Materials Project"}, "values": {"band_gap_by_G₀W₀_from_HSE06_in_eV": 3.51, "least_direct_gap_by_G₀W₀_from_HSE06_in_eV": 3.84, "excess_of_the_least_direct_gap_over_the_band_gap_by_G₀W₀_from_HSE06_in_eV": 0.33}, "notes_on_the_results": {"notes": ["Band gap by G₀W₀: 3.51 eV, indirect, from the zone-boundary point k = (0, 0, 1.5) to the zone-boundary point k = (0.5, 0, 0.5). The least direct gap is 3.84 eV, at the zone-boundary point k = (0.5, 0, 0.5). Here k is in the reciprocal axes of the conventional cell.", "In HSE06, G₀W₀'s two edge states lie 3.22 eV apart. With bare exact exchange in place of HSE06's exchange and correlation they would lie 8.4 eV apart, so screening takes back 4.9 eV. The quasiparticles' weights Z are 0.82 at the top and 0.83 at the bottom.", "Convergence: 64 k-points, with the screening and the empty bands cut off at 100 eV, give an unconverged 3.45 eV. Extrapolating the mesh, from 32 and 64 points, changes that by −0.01 eV. Extrapolating the basis, by runs with harder PAW files and cutoffs of up to 400 eV on a coarser mesh, from r²SCAN, and by a remainder that is fitted to higher cutoffs in small cells, changes it by +0.07 eV. The numerical error is about ±0.07 eV, mostly from the basis."], "on_the_method": {"caveats": ["The numerical error is about ±0.07 eV, mostly from the basis."], "uncertainty_of_the_calculation": {"band gap": "0.07 eV"}}}, "run_times": {"this_calculation": ["G₀W₀@HSE06 quasiparticle energies with their ground state, 2 runs (14 atoms, 300 bands, 100 eV screening cutoff): 17 s (32 k-points) and 30 s (4×4×4 k-mesh) on 4 vCPUs (AMD EPYC).", "G₀W₀@r²SCAN quasiparticle energies with their ground state, 3 runs (14 atoms, 4 k-points): from 4 s (300 bands, 100 eV screening cutoff) to 11 s (1,185 bands, 260 eV screening cutoff) on 4 vCPUs (AMD EPYC), summing to 21 s.", "G₀W₀@r²SCAN quasiparticle energies with their ground state (14 atoms, 4 k-points, 2,241 bands, 400 eV screening cutoff): 13 s on 16 vCPUs (AMD EPYC).", "r²SCAN single point with band energies (14 atoms, 80 k-points, bands at 8 k-points): 3 s on 4 vCPUs (AMD EPYC).", "Together these used 8.2 vCPU-minutes."]}}